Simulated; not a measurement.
{"subject": "A step of wet etching: the Si–N bond of Si(OH)₃–NH₂, attacked in water by HF₂⁻, with 1 further water molecule", "context": "The cluster is a free molecule that stands for one site of silicon nitride, with no lattice to hold it. The etchant is met in buffered and dilute HF. Clusters and etchants are crossed systematically, so this needn't be a workable etch, and one step's rate isn't a film's etch rate.", "cluster_smiles": "O[Si:1](O)(O)[NH2:2]", "etchant_smiles": "[F-:3].F", "numbered_atoms": "1 is the centre, 2 leaves it, and 3 or an atom like it attacks. Protons on N, O, S and halogens are free to move, so the names are of the starting forms.", "total_charge": -1, "method": {"search": "A learned potential (OrbMol-v2), with a correction for the solvent that we fitted to DFT, searched at random for the complexes, intermediates and saddles, with protons passing directly or by way of the other molecules. It kept only paths on which the named etchant breaks the named bond, though a water may bind the centre too, and which leave the cluster's other bonds whole. So an attack by another of the molecules, on another bond or on a capping group may be faster. Most of that search ran on a quicker network that we taught to copy the potential, which then refined the lowest. All structures are closed shells, so no path by way of radicals, or of the solid's own electrons and holes, was searched.", "structures_and_vibrations": "B3LYP-D4 in PySCF, in a C-PCM continuum of water with SMD's radii (but at least 2 Å for metals), then converged the lowest candidates, followed each saddle downhill to both its ends by relaxations in short steps, and gave the vibrations, by differences of its forces. Its basis is def2-SVP on H to F, and def2-TZVP on heavier atoms without the main groups' f functions, with diffuse functions on N, chalcogens and halogens. Every structure, vibration and energy here is from DFT or beyond. ", "energies": "Final energies are single points by PySCF, in the def2-TZVPD basis with density fitting, in SMD's continuum of water at 25 °C, with SMD18's radii for Br and I and at least 2 Å for each metal. Elements past Kr have def2's scalar-relativistic core potentials, and there is no other relativity, no spin–orbit coupling and no counterpoise correction. The second continuum is C-PCM, with 1.2 times the van der Waals radii (1.32 Å for H, and at least 2.4 Å for metals) and no surface tensions. The values in a vacuum are on the same structures. There most ions with two or more negative charges don't bind their last electrons, which only the basis holds in. CCSD(T) is a composite estimate of its basis limit in a vacuum, with ωB97M-V's solvation energy added: Hartree–Fock in quadruple zeta, MP2's correlation extrapolated from triple and quadruple zeta (both by PySCF), and Psi4's DLPNO-CCSD(T) less its local MP2 in triple zeta, with its normal cut-offs, but for a tight one on pairs and looser ones on triples. The bases are jun-cc-pV(n+d)Z for H, B to F and Al to Cl, cc-pwCVnZ for the d block, and aug-cc-pwCVnZ less its highest diffuse shell for the heavier p block, with core potentials from Cu on. The d block's outer cores and the heavier p block's d shells are correlated, and other cores are frozen. On 14 small reactions of ours, the local approximation was 0.014 eV (0.6% of their mean size) from canonical CCSD(T) on average, and at most 0.04 eV (3%), and bound every complex a little too weakly.", "charges_and_bond_orders": "Charges, Wiberg's bond orders (both in intrinsic atomic orbitals) and frontier levels are ωB97M-V's in SMD. Atoms are numbered by their lines in that point's own structure, and angles are in degrees.", "free_energies": "A free energy adds to each method's energy the zero-point and thermal terms of a rigid rotor and harmonic oscillator, with Grimme's free-rotor entropy for soft modes, at 1 mol/L. Each state is the lowest arrangement that was found for it, with no symmetry number or entropy of conformers, so values are for one bond. Changes of conformer and of hydrogen bonds, the moves of protons away from an intermediate's centre or within the reactants' and products' complexes, and a metal's uptake of water are all taken to be fast.", "barriers_and_rates": "The barrier is the largest rise in free energy along the path, from the separate reactants, their complex, or any intermediate that is reached before that rise's top. B3LYP-D4, with estimated thermal terms, judges which minima off the path are so reached. But where such a minimum seemed deep enough to raise the barrier, and its way in lay within about 30 kJ/mol of that top, ωB97M-V at 25 °C settles it for all methods. Every method's barrier is along the path that is lowest by ωB97M-V, which needn't be its own lowest. Rates are Eyring's, with no tunnelling or recrossing. The continuum is that of pure water at 25 °C at every temperature, which is a rough stand-in for a hot or concentrated bath, and its own entropy is counted in the energy. Bringing molecules together costs a gas's entropy here, so a barrier from the separate reactants probably grows too fast with temperature, by roughly 15 kJ/mol in 100 K, and these rates give no reliable activation energy."}, "known_errors": "These calculations missed their check against measurements, in every method. On 31 measured rates of molecules in water, ωB97M-V's barriers are 13 kJ/mol (17%) off on average, which is over a hundredfold in rate. It orders 49 of 53 clearly different pairs of molecules' rates rightly, but its differences are about as far off as the measured ones are large. Against 19 etch rates of Si, Ge and their compounds, each taken as one site's barrier, it's 27 kJ/mol (30%) off, and orders only 16 of 21 clear pairs rightly, so it doesn't predict selectivities. Its 22 activation energies are 30 kJ/mol (51%) too low on average. No molecule tested an oxidation, fluoride's attack on Si, or any bond of Si or Ge but Si–O, and nothing tested HfO₂, ZrO₂, a low-k film or any III–V compound but AlN. For Si–N bonds, ωB97M-V's barriers are 38 kJ/mol (40%) too low on average against six etch rates of silicon nitride, and they wrongly make it faster than silica in dilute HF. The continuum alone hydrates a small ion too weakly, so with few waters the separate reactants lie too high, by tens of kJ/mol where there are none, and the levels above them are too low. The barrier can still be much higher, with so little water to carry a proton or hydrate the group that leaves. In our own tests, three new searches in place of the one, with an earlier and less thorough way of following them up, moved 102 barriers by 4 kJ/mol (6%) on average, 13 of them by over 10, and by at most 26. Converging and vibrating the structures again in a triple-zeta basis on every atom moved 21 smaller cases' barriers by 1.2 kJ/mol (1.4%) on average, and by at most 4. The forces leave out the grid's response. Adding it, on a finer grid, moved 34 structures' free energies by 0.3 kJ/mol on average (0.4% of a typical barrier), and by at most 3.", "separate_reactants": {"about": "The zero of every level is the cluster alone at 1 mol/L, and the etchant together with its waters at 1 mol/L, each in the continuum.", "cluster": {"centre": "Si2", "centre's_charge": 1.91, "centre's_neighbours": [{"atoms": "Si2–N1", "group": "NH₂, which leaves", "length_ang": 1.694, "bond_order": 0.83, "charge": -1.07, "hydrogen_bonds_accepted": 0}, {"atoms": "Si2–O3", "group": "OH", "length_ang": 1.649, "bond_order": 0.73, "charge": -0.92, "hydrogen_bonds_accepted": 0, "angle_from_the_leaving_atom": 118}, {"atoms": "Si2–O4", "group": "OH", "length_ang": 1.646, "bond_order": 0.74, "charge": -0.92, "hydrogen_bonds_accepted": 0, "angle_from_the_leaving_atom": 104}, {"atoms": "Si2–O5", "group": "OH", "length_ang": 1.644, "bond_order": 0.73, "charge": -0.92, "hydrogen_bonds_accepted": 0, "angle_from_the_leaving_atom": 111}], "highest_filled_eV": -10.012, "lowest_empty_eV": 0.642}, "etchant_with_its_waters": {"molecules": "HF₂⁻ + H₂O", "highest_filled_eV": -11.22, "imaginary_modes_counted_as_real_per_cm": ["16i"]}}, "mechanism": "associative: the centre takes a new group, and the bond breaks afterwards", "lowest_path_found": [{"point": "the reactants' complex", "molecules": "SiH₅NO₃ + HF₂⁻ + H₂O", "free_energy_at_25_C_kJ_per_mol": {"ωB97M-V": 7.3, "PBE0-D3(BJ)": 6.1, "r²SCAN-D4": -0.3, "LC-ωPBE-D3(BJ)": 13.9, "CCSD(T)": 8.9, "ωB97M-V in C-PCM": 6.6}, "energy_without_thermal_terms_by_ωB97M-V_kJ_per_mol": -53.9, "centre": "Si2", "centre's_charge": 1.88, "centre's_neighbours": [{"atoms": "Si2–N5", "group": "NH₂, which leaves", "length_ang": 1.695, "bond_order": 0.83, "charge": -1.06, "hydrogen_bonds_accepted": 0}, {"atoms": "Si2–O1", "group": "OH", "length_ang": 1.643, "bond_order": 0.75, "charge": -0.95, "hydrogen_bonds_accepted": 0, "angle_from_the_leaving_atom": 107}, {"atoms": "Si2–O3", "group": "OH", "length_ang": 1.648, "bond_order": 0.73, "charge": -0.94, "hydrogen_bonds_accepted": 0, "angle_from_the_leaving_atom": 106}, {"atoms": "Si2–O4", "group": "OH", "length_ang": 1.652, "bond_order": 0.73, "charge": -0.95, "hydrogen_bonds_accepted": 0, "angle_from_the_leaving_atom": 114}]}, {"point": "saddle 1", "what": "Between the two ends of its descents, Si2–F6 forms and H14 moves from F6 to F7.", "unstable_mode_per_cm": "166i", "that_mode_mostly_changes": ["Si2–F6"], "free_energy_at_25_C_kJ_per_mol": {"ωB97M-V": 47.1, "PBE0-D3(BJ)": 53.2, "r²SCAN-D4": 44.3, "LC-ωPBE-D3(BJ)": 56.6, "CCSD(T)": 49.8, "ωB97M-V in C-PCM": 52.9}, "energy_without_thermal_terms_by_ωB97M-V_kJ_per_mol": -17.2, "centre": "Si2", "centre's_charge": 1.87, "centre's_neighbours": [{"atoms": "Si2–N5", "group": "NH₂, which leaves", "length_ang": 1.727, "bond_order": 0.76, "charge": -1.03, "hydrogen_bonds_accepted": 1}, {"atoms": "Si2–O1", "group": "OH", "length_ang": 1.661, "bond_order": 0.72, "charge": -0.93, "hydrogen_bonds_accepted": 0, "angle_from_the_leaving_atom": 121}, {"atoms": "Si2–O3", "group": "OH", "length_ang": 1.687, "bond_order": 0.67, "charge": -0.95, "hydrogen_bonds_accepted": 0, "angle_from_the_leaving_atom": 97}, {"atoms": "Si2–O4", "group": "OH", "length_ang": 1.667, "bond_order": 0.7, "charge": -0.92, "hydrogen_bonds_accepted": 0, "angle_from_the_leaving_atom": 117}, {"atoms": "Si2–F6", "group": "F", "length_ang": 2.203, "bond_order": 0.2, "charge": -0.63, "hydrogen_bonds_accepted": 1, "angle_from_the_leaving_atom": 81}], "other_changing_bonds": [{"atoms": "F6–H14", "length_ang": 1.276, "bond_order": 0.3}, {"atoms": "F7–H14", "length_ang": 1.043, "bond_order": 0.51}]}, {"point": "intermediate 1", "what": "an adduct", "molecules": "SiH₅NO₃F⁻ + HF + H₂O", "free_energy_at_25_C_kJ_per_mol": {"ωB97M-V": 24.2, "PBE0-D3(BJ)": 27.5, "r²SCAN-D4": 18.0, "LC-ωPBE-D3(BJ)": 30.9, "CCSD(T)": 24.1, "ωB97M-V in C-PCM": 27.4}, "energy_without_thermal_terms_by_ωB97M-V_kJ_per_mol": -44.0, "centre": "Si2", "centre's_charge": 1.87, "centre's_neighbours": [{"atoms": "Si2–N5", "group": "NH₂, which leaves", "length_ang": 1.741, "bond_order": 0.74, "charge": -1.03, "hydrogen_bonds_accepted": 1}, {"atoms": "Si2–O1", "group": "OH", "length_ang": 1.684, "bond_order": 0.69, "charge": -0.93, "hydrogen_bonds_accepted": 0, "angle_from_the_leaving_atom": 124}, {"atoms": "Si2–O3", "group": "OH", "length_ang": 1.685, "bond_order": 0.69, "charge": -0.93, "hydrogen_bonds_accepted": 0, "angle_from_the_leaving_atom": 119}, {"atoms": "Si2–O4", "group": "OH", "length_ang": 1.819, "bond_order": 0.47, "charge": -0.82, "hydrogen_bonds_accepted": 1, "angle_from_the_leaving_atom": 89}, {"atoms": "Si2–F6", "group": "F", "length_ang": 1.741, "bond_order": 0.47, "charge": -0.67, "hydrogen_bonds_accepted": 0, "angle_from_the_leaving_atom": 91}]}, {"point": "saddle 2", "what": "Between the two ends of its descents, H14 moves from F7 to O8 and H15 moves from O8 to N5.", "unstable_mode_per_cm": "897i", "that_mode_mostly_changes": ["N5–H15", "O8–H15", "O8–H14", "F7–H14"], "free_energy_at_25_C_kJ_per_mol": {"ωB97M-V": 43.0, "PBE0-D3(BJ)": 39.2, "r²SCAN-D4": 26.4, "LC-ωPBE-D3(BJ)": 45.5, "CCSD(T)": 46.5, "ωB97M-V in C-PCM": 48.7}, "energy_without_thermal_terms_by_ωB97M-V_kJ_per_mol": -20.5, "centre": "Si2", "centre's_charge": 1.89, "centre's_neighbours": [{"atoms": "Si2–N5", "group": "NH₂, which leaves", "length_ang": 1.802, "bond_order": 0.61, "charge": -0.94, "hydrogen_bonds_accepted": 1}, {"atoms": "Si2–O1", "group": "OH", "length_ang": 1.686, "bond_order": 0.69, "charge": -0.93, "hydrogen_bonds_accepted": 0, "angle_from_the_leaving_atom": 121}, {"atoms": "Si2–O3", "group": "OH", "length_ang": 1.691, "bond_order": 0.69, "charge": -0.93, "hydrogen_bonds_accepted": 0, "angle_from_the_leaving_atom": 116}, {"atoms": "Si2–O4", "group": "OH", "length_ang": 1.74, "bond_order": 0.59, "charge": -0.99, "hydrogen_bonds_accepted": 0, "angle_from_the_leaving_atom": 92}, {"atoms": "Si2–F6", "group": "F", "length_ang": 1.753, "bond_order": 0.46, "charge": -0.68, "hydrogen_bonds_accepted": 0, "angle_from_the_leaving_atom": 88}], "other_changing_bonds": [{"atoms": "N5–H15", "length_ang": 1.386, "bond_order": 0.36}, {"atoms": "F7–H14", "length_ang": 1.143, "bond_order": 0.41}, {"atoms": "O8–H14", "length_ang": 1.21, "bond_order": 0.43}, {"atoms": "O8–H15", "length_ang": 1.149, "bond_order": 0.49}]}, {"point": "intermediate 2", "what": "an adduct", "molecules": "SiH₆NO₃F + F⁻ + H₂O", "free_energy_at_25_C_kJ_per_mol": {"ωB97M-V": -19.2, "PBE0-D3(BJ)": -13.8, "r²SCAN-D4": -24.9, "LC-ωPBE-D3(BJ)": -13.6, "CCSD(T)": -18.9, "ωB97M-V in C-PCM": -11.2}, "energy_without_thermal_terms_by_ωB97M-V_kJ_per_mol": -95.6, "centre": "Si2", "centre's_charge": 1.9, "centre's_neighbours": [{"atoms": "Si2–N5", "group": "NH₃, which leaves", "length_ang": 1.965, "bond_order": 0.41, "charge": -0.77, "hydrogen_bonds_accepted": 0}, {"atoms": "Si2–O1", "group": "OH", "length_ang": 1.676, "bond_order": 0.69, "charge": -0.93, "hydrogen_bonds_accepted": 0, "angle_from_the_leaving_atom": 86}, {"atoms": "Si2–O3", "group": "OH", "length_ang": 1.676, "bond_order": 0.69, "charge": -0.93, "hydrogen_bonds_accepted": 0, "angle_from_the_leaving_atom": 86}, {"atoms": "Si2–O4", "group": "OH", "length_ang": 1.643, "bond_order": 0.76, "charge": -0.98, "hydrogen_bonds_accepted": 0, "angle_from_the_leaving_atom": 88}, {"atoms": "Si2–F6", "group": "F", "length_ang": 1.727, "bond_order": 0.49, "charge": -0.63, "hydrogen_bonds_accepted": 1, "angle_from_the_leaving_atom": 176}]}, {"point": "saddle 3", "what": "Between the two ends of its descents, Si2–N5 breaks.", "unstable_mode_per_cm": "181i", "that_mode_mostly_changes": ["Si2–N5"], "free_energy_at_25_C_kJ_per_mol": {"ωB97M-V": -7.7, "PBE0-D3(BJ)": -1.9, "r²SCAN-D4": -14.7, "LC-ωPBE-D3(BJ)": 3.3, "CCSD(T)": -7.0, "ωB97M-V in C-PCM": -5.7}, "energy_without_thermal_terms_by_ωB97M-V_kJ_per_mol": -83.1, "centre": "Si2", "centre's_charge": 1.93, "centre's_neighbours": [{"atoms": "Si2–N5", "group": "NH₃, which leaves", "length_ang": 2.393, "bond_order": 0.23, "charge": -0.82, "hydrogen_bonds_accepted": 0}, {"atoms": "Si2–O1", "group": "OH", "length_ang": 1.656, "bond_order": 0.73, "charge": -0.92, "hydrogen_bonds_accepted": 0, "angle_from_the_leaving_atom": 83}, {"atoms": "Si2–O3", "group": "OH", "length_ang": 1.636, "bond_order": 0.77, "charge": -0.97, "hydrogen_bonds_accepted": 0, "angle_from_the_leaving_atom": 84}, {"atoms": "Si2–O4", "group": "OH", "length_ang": 1.643, "bond_order": 0.74, "charge": -0.95, "hydrogen_bonds_accepted": 0, "angle_from_the_leaving_atom": 85}, {"atoms": "Si2–F6", "group": "F", "length_ang": 1.662, "bond_order": 0.54, "charge": -0.64, "hydrogen_bonds_accepted": 0, "angle_from_the_leaving_atom": 175}]}, {"point": "the products' complex", "molecules": "SiH₃O₃F + NH₃ + F⁻ + H₂O", "free_energy_at_25_C_kJ_per_mol": {"ωB97M-V": -42.3, "PBE0-D3(BJ)": -45.9, "r²SCAN-D4": -56.2, "LC-ωPBE-D3(BJ)": -35.8, "CCSD(T)": -44.3, "ωB97M-V in C-PCM": -44.7}, "energy_without_thermal_terms_by_ωB97M-V_kJ_per_mol": -102.4, "centre": "Si2", "centre's_charge": 1.97, "centre's_neighbours": [{"atoms": "Si2–N5", "group": "NH₃, which leaves", "length_ang": 3.702, "bond_order": 0, "charge": -0.81, "hydrogen_bonds_accepted": 1}, {"atoms": "Si2–O1", "group": "OH", "length_ang": 1.614, "bond_order": 0.8, "charge": -0.97, "hydrogen_bonds_accepted": 0}, {"atoms": "Si2–O3", "group": "OH", "length_ang": 1.615, "bond_order": 0.81, "charge": -0.98, "hydrogen_bonds_accepted": 0}, {"atoms": "Si2–O4", "group": "OH", "length_ang": 1.63, "bond_order": 0.77, "charge": -0.96, "hydrogen_bonds_accepted": 0}, {"atoms": "Si2–F6", "group": "F", "length_ang": 1.627, "bond_order": 0.59, "charge": -0.61, "hydrogen_bonds_accepted": 0}], "imaginary_modes_counted_as_real_per_cm": ["18i"]}], "barrier": {"at_25_C_kJ_per_mol": {"ωB97M-V": 47.1, "PBE0-D3(BJ)": 53.2, "r²SCAN-D4": 44.5, "LC-ωPBE-D3(BJ)": 56.6, "CCSD(T)": 49.8, "ωB97M-V in C-PCM": 52.9}, "range_over_the_methods_kJ_per_mol": 12.1, "that_range_as_percent_of_ωB97M-V's_barrier": 26, "by_ωB97M-V_it_runs": "from the separate reactants to saddle 1", "its_parts_by_ωB97M-V_kJ_per_mol": {"energy_in_a_vacuum": -73.5, "the_continuum": 56.2, "zero_point_energy": 12.6, "thermal_enthalpy": -2.5, "minus_T_times_entropy": 54.3}, "the_same_rise_by_the_structures'_B3LYP-D4_kJ_per_mol": 60.1}, "rates": [{"celsius": 25, "barrier_by_ωB97M-V_kJ_per_mol": 47.1, "log10_of_the_rate_per_second_with_1_mol_per_L_of_etchant": {"ωB97M-V": 4.5, "PBE0-D3(BJ)": 3.5, "r²SCAN-D4": 5.0, "LC-ωPBE-D3(BJ)": 2.9, "CCSD(T)": 4.1, "ωB97M-V in C-PCM": 3.5}, "log10_of_the_dilute_rate_constant_from_the_separate_reactants_by_ωB97M-V_L_per_mol_s": 4.5}, {"celsius": 80, "barrier_by_ωB97M-V_kJ_per_mol": 57.3, "log10_of_the_rate_per_second_with_1_mol_per_L_of_etchant": {"ωB97M-V": 4.4, "PBE0-D3(BJ)": 3.5, "r²SCAN-D4": 4.8, "LC-ωPBE-D3(BJ)": 3.0, "CCSD(T)": 4.0, "ωB97M-V in C-PCM": 3.5}}], "another_path": {"mechanism": "associative: the centre takes a new group, and the bond breaks afterwards", "points": ["the reactants' complex", {"point": "saddle 4", "what": "Between the two ends of its descents, Si2–F6 forms.", "unstable_mode_per_cm": "103i", "that_mode_mostly_changes": ["Si2–F6"], "free_energy_at_25_C_kJ_per_mol": {"ωB97M-V": 49.4, "PBE0-D3(BJ)": 49.3, "r²SCAN-D4": 37.7, "LC-ωPBE-D3(BJ)": 52.4, "CCSD(T)": 56.9, "ωB97M-V in C-PCM": 57.5}, "energy_without_thermal_terms_by_ωB97M-V_kJ_per_mol": -20.1, "centre": "Si2", "centre's_charge": 1.91, "centre's_neighbours": [{"atoms": "Si2–N5", "group": "NH₃, which leaves", "length_ang": 1.851, "bond_order": 0.51, "charge": -0.79, "hydrogen_bonds_accepted": 0}, {"atoms": "Si2–O1", "group": "OH", "length_ang": 1.635, "bond_order": 0.76, "charge": -0.93, "hydrogen_bonds_accepted": 0, "angle_from_the_leaving_atom": 99}, {"atoms": "Si2–O3", "group": "OH", "length_ang": 1.635, "bond_order": 0.76, "charge": -0.93, "hydrogen_bonds_accepted": 0, "angle_from_the_leaving_atom": 99}, {"atoms": "Si2–O4", "group": "OH", "length_ang": 1.593, "bond_order": 0.88, "charge": -0.98, "hydrogen_bonds_accepted": 0, "angle_from_the_leaving_atom": 104}, {"atoms": "Si2–F6", "group": "F", "length_ang": 2.599, "bond_order": 0.1, "charge": -0.76, "hydrogen_bonds_accepted": 1, "angle_from_the_leaving_atom": 161}]}, "intermediate 2", "saddle 3", "the products' complex"], "barrier_at_25_C_kJ_per_mol": {"ωB97M-V": 49.4, "PBE0-D3(BJ)": 49.3, "r²SCAN-D4": 38.0, "LC-ωPBE-D3(BJ)": 52.4, "CCSD(T)": 56.9, "ωB97M-V in C-PCM": 57.5}}, "other_minima": [{"point": "intermediate 3", "what": "an adduct", "molecules": "SiH₇NO₄ + HF₂⁻", "free_energy_at_25_C_kJ_per_mol": {"ωB97M-V": -0.1, "PBE0-D3(BJ)": 2.7, "r²SCAN-D4": -7.4, "LC-ωPBE-D3(BJ)": 3.8, "CCSD(T)": 2.1, "ωB97M-V in C-PCM": 3.3}, "energy_without_thermal_terms_by_ωB97M-V_kJ_per_mol": -73.9, "centre": "Si2", "centre's_charge": 1.86, "centre's_neighbours": [{"atoms": "Si2–N5", "group": "NH₃, which leaves", "length_ang": 2.011, "bond_order": 0.38, "charge": -0.77, "hydrogen_bonds_accepted": 0}, {"atoms": "Si2–O1", "group": "OH", "length_ang": 1.724, "bond_order": 0.64, "charge": -0.97, "hydrogen_bonds_accepted": 0, "angle_from_the_leaving_atom": 176}, {"atoms": "Si2–O3", "group": "OH", "length_ang": 1.671, "bond_order": 0.71, "charge": -0.95, "hydrogen_bonds_accepted": 0, "angle_from_the_leaving_atom": 84}, {"atoms": "Si2–O4", "group": "OH", "length_ang": 1.688, "bond_order": 0.68, "charge": -0.94, "hydrogen_bonds_accepted": 0, "angle_from_the_leaving_atom": 84}, {"atoms": "Si2–O8", "group": "OH", "length_ang": 1.684, "bond_order": 0.68, "charge": -0.94, "hydrogen_bonds_accepted": 0, "angle_from_the_leaving_atom": 84}]}], "ways_into_side_wells": [{"from": "the reactants' complex", "to": "intermediate 3", "point": "saddle 5", "what": "Between the two ends of its descents, Si2–O8 forms and H15 moves from O8 to F6.", "unstable_mode_per_cm": "153i", "that_mode_mostly_changes": ["Si2–O8"], "free_energy_at_25_C_kJ_per_mol": {"ωB97M-V": 52.9, "PBE0-D3(BJ)": 52.0, "r²SCAN-D4": 42.4, "LC-ωPBE-D3(BJ)": 54.8, "CCSD(T)": 59.2, "ωB97M-V in C-PCM": 52.4}, "energy_without_thermal_terms_by_ωB97M-V_kJ_per_mol": -22.3, "centre": "Si2", "centre's_charge": 1.88, "centre's_neighbours": [{"atoms": "Si2–N5", "group": "NH₃, which leaves", "length_ang": 1.877, "bond_order": 0.52, "charge": -0.8, "hydrogen_bonds_accepted": 0}, {"atoms": "Si2–O1", "group": "OH", "length_ang": 1.623, "bond_order": 0.81, "charge": -0.95, "hydrogen_bonds_accepted": 0, "angle_from_the_leaving_atom": 97}, {"atoms": "Si2–O3", "group": "OH", "length_ang": 1.629, "bond_order": 0.79, "charge": -0.97, "hydrogen_bonds_accepted": 0, "angle_from_the_leaving_atom": 98}, {"atoms": "Si2–O4", "group": "OH", "length_ang": 1.649, "bond_order": 0.73, "charge": -0.92, "hydrogen_bonds_accepted": 0, "angle_from_the_leaving_atom": 94}, {"atoms": "Si2–O8", "group": "OH₂", "length_ang": 2.339, "bond_order": 0.2, "charge": -0.77, "hydrogen_bonds_accepted": 0, "angle_from_the_leaving_atom": 176}]}], "net_reaction": {"about": "That bond's reaction with the neutral reagent, between separate molecules in the continuum with no explicit water, each at 1 mol/L but for water, which is pure. Against eight measured equilibria, ωB97M-V's net reactions are 28 kJ/mol (109%) too favourable for the four in which HF replaces a borate's OH, and 6 (47%) off on average for the rest. Against the NBS tables (Wagman et al., J. Phys. Chem. Ref. Data 11, Suppl. 2, 1982), ωB97M-V in SMD hydrates a lone HF 14 kJ/mol (43%) too weakly, and a water 4 kJ/mol (16%) too strongly, which by itself makes the side with HF too high.", "smiles": "F + N[Si](O)(O)O >> N + O[Si](O)(O)F", "free_energy_at_25_C_kJ_per_mol": {"ωB97M-V": -78.5, "PBE0-D3(BJ)": -75.1, "r²SCAN-D4": -83.5, "LC-ωPBE-D3(BJ)": -74.2, "CCSD(T)": -80.0, "ωB97M-V in C-PCM": -81.8}, "energy_without_thermal_terms_by_ωB97M-V_kJ_per_mol": -76.3}, "other_saddles_or_held_points": {"about": "These are the structures' own B3LYP-D4 energies, with no thermal terms, above the reactants' complex. None is on the paths above.", "list": [{"between": ["the reactants' complex", "an adduct"], "is_a_saddle": true, "energy_kJ_per_mol": 47.1, "changing_bonds_ang": ["Si–F 2.21"]}, {"between": ["the products' complex", "an adduct"], "is_a_saddle": true, "energy_kJ_per_mol": 47.9, "changing_bonds_ang": ["Si–N 2.41"]}]}, "starts_in_the_search": 9761, "series": ["Si–NH₂, with NH₂ or OH on the centre, in which what changes is the number of OH groups on the centre", "Si(OH)₃ bound to N, in which what changes is the group that leaves", "M(OH)₃–NH₂, in which what changes is the element M", "Si(OH)₃–NH₂ with each etchant"], "structures_ang": {"the separate cluster": ["N -0.417 1.092 0.897", "Si 0.075 -0.104 -0.197", "O 1.586 -0.743 -0.027", "O -1.065 -1.280 -0.042", "O 0.206 0.508 -1.717", "H -0.840 0.843 1.788", "H 0.068 1.985 0.951", "H 1.810 -1.150 0.822", "H -0.874 -2.156 -0.409", "H -0.549 1.004 -2.066"], "the reactants' complex": ["O -1.609 -0.275 0.423", "Si -0.431 0.812 0.788", "O 0.686 0.199 1.834", "O 0.332 1.267 -0.605", "N -1.184 2.097 1.599", "F 1.589 -0.901 -1.591", "F 2.499 -1.339 0.479", "O -0.873 -1.944 -1.612", "H -1.425 -0.892 -0.330", "H 1.397 -0.355 1.447", "H 0.822 0.557 -1.083", "H -0.626 2.800 2.077", "H -2.044 2.499 1.235", "H 2.108 -1.166 -0.497", "H 0.058 -1.629 -1.707", "H -1.298 -1.730 -2.457"], "saddle 1": ["O 1.076 -0.814 2.085", "Si -0.082 -0.326 0.998", "O -1.402 -0.178 2.039", "O -0.578 -1.543 -0.027", "N -0.119 1.286 0.382", "F 1.666 -0.428 -0.339", "F 1.275 -0.442 -2.625", "O -1.071 1.143 -2.315", "H 1.934 -0.980 1.668", "H -1.594 -0.946 2.595", "H -1.503 -1.799 0.103", "H -0.624 1.962 0.954", "H 0.763 1.687 0.069", "H 1.451 -0.445 -1.597", "H -0.856 1.234 -1.352", "H -0.336 0.589 -2.638"], "intermediate 1": ["O 1.106 2.237 -0.457", "Si 0.503 0.668 -0.544", "O -0.888 0.438 -1.468", "O -0.537 1.043 0.901", "N 1.178 -0.678 0.331", "F 1.509 0.309 -1.919", "F -2.245 -0.440 1.574", "O -0.909 -2.636 0.460", "H 1.741 2.436 -1.160", "H -0.691 0.192 -2.383", "H -0.901 1.940 0.887", "H 1.227 -0.607 1.345", "H 2.038 -1.083 -0.032", "H -1.462 0.252 1.257", "H -1.548 -2.023 0.874", "H -0.122 -2.047 0.332"], "saddle 2": ["O -1.426 -2.352 -0.456", "Si -0.425 -0.996 -0.493", "O 1.199 -1.067 -0.959", "O -0.016 -1.206 1.185", "N -1.090 0.654 -0.204", "F -0.868 -0.818 -2.180", "F 1.821 0.802 2.019", "O 0.816 2.198 0.418", "H -1.422 -2.772 0.416", "H 1.316 -0.952 -1.912", "H 0.659 -0.584 1.515", "H -1.649 0.710 0.651", "H -1.652 1.029 -0.969", "H 1.377 1.510 1.240", "H -0.052 1.531 0.070", "H 1.411 2.312 -0.340"], "intermediate 2": ["O -0.313 1.024 -1.571", "Si -0.219 -0.298 -0.545", "O 0.102 -1.811 -1.193", "O -0.718 -0.162 1.014", "N -2.091 -0.639 -1.037", "F 1.453 -0.013 -0.221", "F 0.733 0.399 3.000", "O 2.604 1.648 1.760", "H 0.513 1.525 -1.636", "H 1.037 -2.059 -1.159", "H -0.075 0.056 1.767", "H -2.461 -1.468 -0.565", "H -2.213 -0.789 -2.043", "H -2.697 0.145 -0.777", "H 1.901 1.197 2.317", "H 2.442 1.246 0.889"], "saddle 3": ["O 1.281 1.685 -1.655", "Si -0.111 1.109 -0.966", "O -0.867 -0.210 -1.571", "O -0.438 1.525 0.590", "N 1.371 -0.504 -0.004", "F -1.043 2.264 -1.715", "F -1.042 -2.130 0.087", "O -1.152 -0.615 2.145", "H 2.099 1.226 -1.425", "H -0.927 -1.017 -0.968", "H -0.633 0.788 1.222", "H 2.062 -0.889 -0.653", "H 1.881 -0.175 0.819", "H 0.775 -1.288 0.285", "H -2.071 -0.496 2.425", "H -1.186 -1.274 1.384"], "the products' complex": ["O -1.038 -1.485 -1.038", "Si -0.928 -0.628 0.325", "O -1.245 0.940 0.101", "O 0.494 -0.896 1.075", "N 0.563 -0.831 -3.057", "F -2.093 -1.250 1.275", "F -0.419 2.610 1.721", "O 1.245 1.016 2.793", "H -0.418 -1.237 -1.821", "H -0.914 1.648 0.775", "H 0.808 -0.230 1.750", "H 0.348 -1.345 -3.915", "H 1.548 -1.013 -2.845", "H 0.598 1.709 2.445", "H 0.961 0.828 3.700", "H 0.492 0.164 -3.285"], "saddle 4": ["O -0.234 1.088 -1.096", "Si -0.449 -0.409 -0.475", "O 0.250 -1.640 -1.292", "O -0.492 -0.553 1.111", "N -2.204 -0.698 -0.986", "F 2.108 0.038 -0.599", "F 0.162 1.127 2.676", "O 2.630 1.268 1.646", "H 0.733 1.253 -1.122", "H 1.218 -1.470 -1.273", "H -0.207 0.218 1.809", "H -2.566 -1.594 -0.635", "H -2.326 -0.712 -2.008", "H -2.837 0.029 -0.626", "H 1.746 1.262 2.084", "H 2.468 0.793 0.786"], "intermediate 3": ["O 0.775 0.686 1.220", "Si -0.508 0.002 0.292", "O 0.136 0.216 -1.235", "O -0.432 -1.546 0.962", "N -2.095 -0.739 -0.694", "F 3.394 0.170 0.446", "F 2.694 1.043 -1.544", "O -1.631 1.099 0.902", "H 1.686 0.403 1.010", "H 1.045 0.583 -1.300", "H 0.258 -1.623 1.636", "H -2.507 -0.045 -1.325", "H -2.837 -1.044 -0.059", "H 3.088 0.606 -0.549", "H -1.226 1.737 1.506", "H -1.840 -1.547 -1.267"], "saddle 5": ["O 0.620 0.254 1.439", "Si -0.048 0.186 -0.039", "O -0.571 -1.245 -0.616", "O 0.309 1.375 -1.123", "N -1.714 0.912 0.428", "F 2.981 -0.565 1.580", "F -3.039 -1.065 -0.791", "O 2.034 -0.623 -0.736", "H 1.576 -0.067 1.580", "H 1.914 -1.530 -1.055", "H 1.144 1.245 -1.598", "H -1.841 1.880 0.115", "H -1.875 0.904 1.441", "H -1.591 -1.286 -0.736", "H 2.565 -0.692 0.124", "H -2.463 0.316 -0.012"]}, "run_times": ["search by a learned potential (OrbMol-v2) plus a model of solvation, 2 runs (6 to 16 atoms): 59 to 971 s each on 16 vCPUs (AMD EPYC, Intel Xeon).", "convergence of saddles, with the descents to their ends, by B3LYP-D4 in C-PCM water, in PySCF, 7 runs (16 atoms): 294 to 519 s each on 4 vCPUs (AMD EPYC, Intel Xeon).", "relaxation of the lowest candidates by B3LYP-D4 in C-PCM water, in PySCF, 12 runs (2 to 16 atoms): 12 to 349 s each on 4 vCPUs (AMD EPYC, Intel Xeon).", "vibrations by B3LYP-D4 in C-PCM water, in PySCF, 10 runs (16 atoms): 130 to 248 s each on 16 vCPUs (AMD EPYC, Intel Xeon).", "def2-TZVPD single points in PySCF, in four functionals in SMD water, and in ωB97M-V also in C-PCM and a vacuum, 18 runs (2 to 16 atoms): 11 to 387 s each on 4 vCPUs (AMD EPYC, Intel Xeon).", "search by a learned potential (OrbMol-v2) plus a model of solvation, 5 runs (2 to 10 atoms): 11 to 308 s each on 4 vCPUs (AMD EPYC).", "vibrations by B3LYP-D4 in C-PCM water, in PySCF, 7 runs (2 to 10 atoms): 7 to 106 s each on 4 vCPUs (AMD EPYC)."]}